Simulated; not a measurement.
{"formula": "Ba2MgCu3As4", "space_group": "P-4m2", "property": "optical response and colour of a metal", "method": {"name": "r²SCAN", "program": "dft", "known_error": "In our tests on 21 metals, its reflectance near 633 nm missed the measured one by 4 percentage points in the median, but by 19 to 28 in copper, TiN and AuAl₂, and in an earlier test by 38 in VN."}, "notes": ["The spectrum is that of independent particles, without local fields or spin–orbit coupling. The free electrons' damping isn't calculated, but taken as 0.1 eV. The transitions between bands are smeared by 0.1 eV, and their lifetimes, which would smooth peaks and dips, are left out.", "A reflectance is a flat surface's at normal incidence, and the colour is that of its mirror reflection in daylight. They and ε are means over polarisations. The film is free-standing and has that mean ε, and the sunlight is AM1.5G. The sphere is far smaller than the wavelength, and a value for a range is a mean over photon energy. The dip is the lowest clear local minimum from 390 to 750 nm, and its place is only rough.", "r²SCAN puts the filled d bands of Cu too high, so any transitions from them begin too low, in a true metal by some tenths of an eV.", "The lowest plasmon is taken as the first energy at which ε₁ rises through zero with an ε₂ under 2, or under 5 if that zero is sharp. The strongest peak of energy loss can lie far higher. Over 8 eV ε₁ often grazes zero, so the plasmon can be many eV wide, and another zero could have counted. Its energy hasn't been tested against measurement."], "values": {"unscreened_plasma_energy_of_free_electrons_eV": 4.02, "least_unscreened_plasma_energy_over_polarisations_eV": 0.8, "polarisation_of_plasmon_and_onset": "across c", "lowest_plasmon_eV": 12.65, "interband_onset_eV": null, "reflectance_percent": {"450 nm": 37, "550 nm": 34, "633 nm": 30, "650 nm": 29}, "permittivity_at_633_nm": {"ε1": 9.7, "ε2": 6.1}, "dip_in_reflectance": {"wavelength_nm": 670, "reflectance_percent": 29}, "interband_ε2": {"0.5 eV": 8.8, "0.75 eV": 7.2, "1 eV": 5.9, "1.25 eV": 5.1, "1.5 eV": 5.3, "2 eV": 6.4, "3 eV": 14, "5 eV": 8.8}, "colour_CIELAB": {"L*": 65, "a*": -2, "b*": -5, "C*": 5}, "sunlight_absorbed_by_an_opaque_piece_percent": 57, "daylight_through_a_10_nm_film_percent": 41, "width_of_hyperbolic_range_eV": 0.81, "absorption_of_a_small_sphere_in_water_um2_per_um3": {"400 to 700 nm": 10, "700 to 1350 nm": 11}, "mean_interband_ε2_from_800_to_2500_nm": 6.2}, "structure": {"cell": {"a": 4.47, "c": 10.49}, "sites": [["Ba", "2g", 0, 0.5, 0.2591], ["Mg", "1a", 0, 0, 0], ["Cu", "1b", 0.5, 0.5, 0], ["Cu", "2g", 0, 0.5, 0.6106], ["As", "1c", 0.5, 0.5, 0.5], ["As", "1d", 0, 0, 0.5], ["As", "2g", 0, 0.5, 0.8608]], "relaxed_in": "r²SCAN", "starting_structure": "a calculated one from the Alexandria database"}, "ground_state": {"method": "r²SCAN", "program": "dft", "energy_above_hull_meV_per_atom": 30, "magnetic_order": "none"}, "notes_on_the_results": {"notes": ["The free electrons' plasma energy is 4.02 eV (4.9 across c and 0.8 along c). The plasmon is given for light polarised across c, where the crystal conducts best. That polarisation's ε₁ first rises through zero at 1.56 eV, but with an ε₂ of 6.6 that is too damped to count as a plasmon. The lowest zero that is sharp, or has little loss, is the plasmon at 12.65 eV.", "Up to 8 eV, the mean ε₂ of the transitions between bands has a local peak of 15 at 3.2 eV. For light polarised across c, the ε₂ of the transitions between bands is already over 1 at 0.3 eV, the lowest energy that is looked at, so no onset is given. A clear window, in which it stays under 1 just above the plasmon, is looked for only where the plasmon lies under 5 eV.", "At 633 nm, by axis, ε is 4.7 + 4.9i across c and 20 + 8.4i along c. Depending on the polarisation, it reflects 24% across c and 42% along c, a contrast of 19 points by the unrounded values.", "Between 0.5 and 5 eV, a small sphere of it in water absorbs with its most prominent peak at 1.37 eV, where its cross-section for each volume is 16 μm² per μm³ and ε is −2.6 + 6.4i for the polarisation that absorbs most. By 5 eV that cross-section has risen further, to 52. The sphere's plasmon needs ε₁ near −3.5 and a small ε₂.", "From 0.36 eV to 1.17 eV the crystal is hyperbolic: ε₁ is negative for one polarisation and positive for another, and in both larger in size than ε₂. The loss matters least at 0.75 eV, where ε is −31 + 14i across c and 12 + 5.3i along c. Its lower end is set by the positive ε₁, and just beyond it ε is 9.5 + 9.9i along c. Its upper end is set by the negative ε₁, and just beyond it ε is −7.2 + 7.4i across c."]}, "run_times": {"this_property": ["r²SCAN single point with independent-particle optics (10 atoms, 294 k-points, 147-point k-mesh for the optics, 145 bands, k·p interpolation between the k-points): 1.8 min on 4 vCPUs (AMD EPYC)."]}}